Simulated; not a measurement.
{"formula": "C10H18Cl2N2O4Zn", "space_group": "C2/c", "property": "band gap", "method": {"name": "HSE06, without phonons or spin–orbit coupling, but for the values that name the coupling", "program": "dft", "known_error": "In our tests on crystals of molecules or rare-gas atoms, HSE06's gap was 2 to 4.6 eV narrower than our G₀W₀'s and 3.8 narrower than one measured band gap, though 0.3 above one edge of absorption."}, "notes": ["HSE06's band edges were sought on its k-mesh, at points where the ground state's bands lie at or near their edges, and where its own levels pointed to a narrower gap. So a place that symmetry doesn't fix is usually taken from those bands, and is only rough.", "Coordinates of k are in the reciprocal axes of the conventional cell."], "values": {"band_gap_eV": 6.74, "gap_type": "indirect", "valence_top_at": "near k = (0, 0.49, 0)", "conduction_bottom_at": "Γ", "least_direct_gap_eV": 6.86, "least_direct_gap_at": "Γ", "band_gap_with_spin_orbit_eV": 6.74}, "structure": {"cell": {"a": 18.412, "b": 5.903, "c": 13.136, "beta": 105.06}, "sites": [["N", "8f", 0.1054, 0.1571, 0.1472], ["H", "8f", 0.052, 0.0539, 0.9925], ["H", "8f", 0.0587, 0.1109, 0.1711], ["H", "8f", 0.0614, 0.3536, 0.0099], ["H", "8f", 0.1264, 0.3103, 0.1831], ["H", "8f", 0.1626, 0.1388, 0.9287], ["H", "8f", 0.1894, 0.1893, 0.5403], ["H", "8f", 0.1972, 0.3265, 0.0355], ["H", "8f", 0.2037, 0.0179, 0.2489], ["H", "8f", 0.2374, 0.486, 0.3876], ["Zn", "4e", 0, 0.5409, 0.25], ["C", "8f", 0.0887, 0.1907, 0.0308], ["C", "8f", 0.1262, 0.2496, 0.6898], ["C", "8f", 0.1635, 0.0261, 0.6744], ["C", "8f", 0.1661, 0.1694, 0.0117], ["C", "8f", 0.2018, 0.0294, 0.5828], ["O", "8f", 0.0578, 0.2354, 0.6935], ["O", "8f", 0.165, 0.4235, 0.6987], ["Cl", "8f", 0.0722, 0.3163, 0.3731]], "relaxed_in": "r²SCAN+rVV10", "starting_structure": "a measured one from the Crystallography Open Database"}, "ground_state": {"method": "r²SCAN+rVV10", "program": "dft", "energy_above_hull_meV_per_atom": 120, "band_gap_eV": 5.49, "magnetic_order": "none"}, "notes_on_the_results": {"notes": ["Spin–orbit coupling doesn't change the gap in r²SCAN on this structure, and so is taken not to change HSE06's."]}, "run_times": {"this_property": ["HSE06 single point with band energies (74 atoms, 12 k-points, bands at 5 k-points): 59 s on 32 vCPUs (Intel Xeon).", "r²SCAN single point, 2 runs (74 atoms): 5 s (16 k-points) and 30 s (81 k-points) on 16 vCPUs.", "r²SCAN single point with band energies, 2 runs (74 atoms, 16 k-points): 7 s (bands at 14 k-points) and 16 s (bands at 57 k-points) on 16 vCPUs (AMD EPYC).", "r²SCAN+SOC single point with band energies (74 atoms, 16 k-points, with a search for the band edges over many further k-points): 63 s on 16 vCPUs (Intel Xeon).", "Together these used 64 vCPU-minutes.", "Of these, the runs added for a study of the band edges with spin–orbit coupling (methods run: r²SCAN, r²SCAN+SOC) used 32 vCPU-minutes.", "A calculation may also rest on runs that weren't added for it."]}}